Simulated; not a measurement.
{"formula": "LaYTe3", "space_group": "Cmcm", "property": "Bader charges", "method": {"name": "r²SCAN+rVV10, with Bader's analysis of the density", "program": "our DFT code", "known_error": "In our tests on over 100 crystals, our DFT code's and VASP's mean charges of an element differed by 0.01 e in the median, and by about 0.3 e at most, in perchlorates, where our DFT code's match a calculation with all the electrons."}, "notes": ["A Bader charge is not an oxidation state: in a salt it's usually smaller, and in an alloy it also counts how the atoms share the space.", "Our own script averages the atoms' charges, and gives any maximum of the density on a bond between two like atoms of a non-metal or metalloid to those atoms.", "The values leave out spin–orbit coupling.", "The remaining notes are on the crystal's structure and ground state.", "With spin–orbit coupling a gap in r²SCAN+rVV10 is usually too narrow, so it needn't be nearer the real one than the gap without."], "caution": "The crystal's structure or ground state is in some doubt; see the notes after the results.", "values": {"mean_charges_e": {"La": 1.75, "Y": 1.85, "Te": -1.2}, "mean_basin_volumes_Å3": {"La": 23.6, "Y": 16.2, "Te": 42.8}}, "structure": {"cell": {"a": 4.362, "b": 14.216, "c": 10.85}, "sites": [["La", "4c", 0, 0.25, 0.25], ["Y", "4a", 0, 0, 0], ["Te", "4c", 0, 0.9134, 0.25], ["Te", "8f", 0, 0.3549, 0.562]], "relaxed_in": "r²SCAN+rVV10", "starting_structure": "a calculated one from the Alexandria database"}, "ground_state": {"method": "r²SCAN+rVV10", "program": "our DFT code", "energy_above_hull_meV_per_atom": 5, "magnetic_order": "none"}, "notes_on_the_results": {"notes": ["The remaining notes are on the crystal's structure and ground state.", "In r²SCAN+rVV10, a gap as narrow as this crystal's is often half the real one, or less."]}, "run_times": {"this_property": ["Our DFT code, r²SCAN+rVV10 single point with Bader charges (10 atoms, 108 k-points): 34 s on 4 vCPUs (AMD EPYC)."]}}